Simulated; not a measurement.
{"formula": "La2HfN2Se2", "space_group": "I4/mmm", "property": "large polarons", "method": {"name": "r²SCAN, by Fröhlich's model and Feynman's solution of it, from the band masses, the Born charges and the vibrations at Γ", "program": "dft", "known_error": "In our tests on six simple semiconductors and halides, the electrons' coupling lay within 20% of the value that follows from measurements in five (listed by Devreese, arXiv:cond-mat/0004497) and was half of it in CuCl (whose measured phonon we took from memory), and holes, edges of d or f bands and compounds of Pb, Bi or Po weren't tested."}, "notes": ["Spin–orbit coupling is left out. Where an edge is made of the levels of Hf or Se, other than s levels, it can change that carrier's mass severalfold, and the other values change with the mass.", "Masses are in electron masses, at the polar phonons' energy from each band edge, and α is the Fröhlich coupling. The model leaves out short-range forces, which can trap a carrier whatever its α.", "The remaining notes are on the crystal's structure and ground state.", "The gap in r²SCAN is typically 20 to 30% too narrow, by our tests.", "With spin–orbit coupling a gap in r²SCAN is usually too narrow, so it needn't be nearer the real one than the gap without."], "caution": "Some of these results are doubtful; see the notes after them.", "values": {"electron_frohlich_coupling": 1.45, "electron_polaron_binding_meV": 58, "electron_polaron_mass_m_e": 0.52, "hole_frohlich_coupling": 1.44, "hole_polaron_binding_meV": 59, "hole_polaron_mass_m_e": 0.59, "mean_longitudinal_polar_phonon_meV": 42}, "structure": {"cell": {"a": 4.275, "c": 15.422}, "sites": [["La", "4e", 0, 0, 0.3867], ["Hf", "2a", 0, 0, 0], ["N", "4c", 0, 0.5, 0], ["Se", "4e", 0, 0, 0.1772]], "relaxed_in": "r²SCAN", "starting_structure": "a calculated one from the Alexandria database"}, "ground_state": {"method": "r²SCAN", "program": "dft", "energy_above_hull_meV_per_atom": 29, "magnetic_order": "none"}, "notes_on_the_results": {"notes": ["ε∞ is 8.64 and ε₀ is too large to be sure of, and 1/ε∞ − 1/ε₀, as a mean over directions, is 0.113. The longitudinal polar modes that screen most lie between 28 and 77 meV.", "Electrons, at Γ: the conductivity mass is 0.36, and α uses ⟨√m⟩² = 0.45. Summed over the polar modes, α is 1.45, and with a mean phonon of 39 meV the length √(ħ/2mω) is 14.6 Å. The polaron is bound by 58.2 meV, and its mass is 0.52. With the band's anisotropy, the coupling is taken to add to the polaron's mass as α = 2.01 would in a round band. By direction and band, the masses run from about 0.23 to 3.7 or more, so one mass stands for them only roughly. At 0.41 Å⁻¹ from this edge the band is still within 0.02 eV of it, where even the heaviest fitted mass would put it 0.17 eV away. So the band is flatter along that way than the model takes it to be, or has another valley there, and these carriers' values are rough.", "Holes, at Γ: the conductivity mass is 0.44, and α uses ⟨√m⟩² = 0.46, over 2 bands. Summed over the polar modes, α is 1.44, and with a mean phonon of 41 meV the length √(ħ/2mω) is 14.3 Å. The polaron is bound by 59.4 meV, and its mass is 0.59. With the band's anisotropy, the coupling is taken to add to the polaron's mass as α = 1.60 would in a round band. By direction and band, the masses run from about 0.19 to 1.3 or more, so one mass stands for them only roughly.", "With so narrow a calculated gap, ε∞ and a light band's mass can be far off, and the polarons' values with them."]}, "run_times": {"this_property": ["r²SCAN DFPT Γ-point phonons, permittivity and Born charges with their ground state (7 atoms, 200 k-points, further k-points of its own for the field's response): 34 s on 16 vCPUs (AMD EPYC).", "r²SCAN DFPT Γ-point phonons with their ground state (7 atoms, 800 k-points): 63 s on 16 vCPUs (AMD EPYC).", "r²SCAN single point with band energies, 2 runs (7 atoms, 64 k-points): 3 s (bands at 7 k-points) and 5 s (bands at 49 k-points) on 4 vCPUs (AMD EPYC).", "Together these used 26 vCPU-minutes."]}}